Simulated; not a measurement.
{"formula": "SrMg2Ag3", "space_group": "Cmcm", "property": "electric field gradients and quadrupole couplings", "method": {"name": "r²SCAN", "program": "dft", "known_error": "In our tests on 74 crystals, 83 quadrupole couplings of various elements lay typically 10% from the measured ones, and within 25% four times in five, though small ones can be far off."}, "notes": ["The gradients are for atoms at rest. Vzz is the tensor's principal value of largest size. A coupling is the size of eQVzz/h, for the isotope's tabulated quadrupole moment Q (Stone, IAEA, INDC(NDS)-0833, 2021). A site's number counts its element's sites in the structure's order."], "caution": "Some of these results are doubtful; see the notes after them.", "structure": {"cell": {"a": 10.851, "b": 9.179, "c": 5.788}, "sites": [["Sr", "4c", 0, 0.201, 0.25], ["Mg", "8e", 0.2822, 0, 0], ["Ag", "4c", 0, 0.5647, 0.25], ["Ag", "8g", 0.1904, 0.768, 0.25]], "relaxed_in": "r²SCAN", "starting_structure": "a calculated one from the Alexandria database"}, "values": {"sites": {"Sr": {"Vzz_1e21_V_per_m2": -2.64, "asymmetry": 0.89, "isotope": "87Sr", "quadrupole_coupling_size_MHz": 19.5, "highest_NQR_line_MHz": 3.03}, "Mg": {"Vzz_1e21_V_per_m2": 0.71, "asymmetry": 0.37, "Vzz_axis": "along a", "isotope": "25Mg", "quadrupole_coupling_size_MHz": 3.41, "highest_NQR_line_MHz": 0.997}, "Ag1": {"Vzz_1e21_V_per_m2": -4.79, "asymmetry": 0.81}, "Ag2": {"Vzz_1e21_V_per_m2": 4.99, "asymmetry": 0.84}}}, "ground_state": {"method": "r²SCAN", "program": "dft", "energy_above_hull_meV_per_atom": 55, "magnetic_order": "none"}, "notes_on_the_results": {"notes": ["At Mg, a coarser mesh of k-points changes the gradient by 6%.", "At Sr, Ag1 and Ag2, a coarser mesh of k-points may change the gradient by up to a quarter, or by 0.04 × 10²¹ V/m² where it is small.", "Where the asymmetry is near 1, Vzz's sign and axis say little."]}, "run_times": {"this_property": ["r²SCAN single point with electric field gradients, 2 runs (12 atoms): 15 s (336 k-points) and 38 s (686 k-points) on 16 vCPUs (Intel Xeon)."]}}